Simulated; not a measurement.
{"formula": "Sr2AuGa7", "space_group": "P4mm", "property": "Mössbauer parameters", "of": {"nucleus": "197Au"}, "method": {"name": "r²SCAN", "program": "dft", "known_error": "Those of linear gold(I) were 11 to 38% too small, and those of square-planar gold(III) up to 1.9 mm/s off, most of all where the measured one is near zero."}, "notes": ["Spin–orbit coupling is left out, which can move the gradients at and beside Au. In our tests it moved some heavy elements' by next to nothing, and Bi's in Bi₂Se₃ by over half.", "The line was fitted to shifts from −1.47 to +2.45 mm/s, so one outside that range may be further off."], "values": {"sites": {"Au": {"isomer_shift_mm_per_s": null, "quadrupole_splitting_mm_per_s": -1.46, "Vzz_1e21_V_per_m2": -13.7, "asymmetry": 0, "Vzz_axis": "along c (towards a neighbouring Ga)"}}}, "structure": {"cell": {"a": 4.364, "c": 11.019}, "sites": [["Sr", "1a", 0, 0, 0], ["Sr", "1b", 0.5, 0.5, 0.5017], ["Au", "1a", 0, 0, 0.3814], ["Ga", "1a", 0, 0, 0.6148], ["Ga", "1b", 0.5, 0.5, 0.113], ["Ga", "1b", 0.5, 0.5, 0.8831], ["Ga", "2c", 0.5, 0, 0.2485], ["Ga", "2c", 0.5, 0, 0.7507]], "relaxed_in": "r²SCAN", "starting_structure": "a guess, made by putting other elements into another crystal's structure, and relaxing or resizing it with learned potentials"}, "ground_state": {"method": "r²SCAN", "program": "dft", "energy_above_hull_meV_per_atom": 1, "magnetic_order": "none"}, "notes_on_the_results": {"notes": ["The parameters are for atoms at rest. Velocities are for the γ ray of 77.3 keV. The splitting has the sign of eQVzz, for the ground level's tabulated quadrupole moment Q of +547 mb (Stone, IAEA, INDC(NDS)-0833, 2021).", "At Au the isomer shift comes out as +4.04 mm/s.", "At Au, a coarser mesh of k-points changes the quadrupole splitting by 0.08 mm/s.", "By Löwdin's projections in the DFT code, Au's d orbitals hold 9.55 electrons, and dxy + dx²−y² − (dxz + dyz)/2 − dz² is 0.00, with z along the axis of Vzz. These counts move charge from anions to cations, so they compare only between sites with like neighbours, and to about 0.03 electron. A positive imbalance makes Vzz more positive, but uneven p orbitals, which aren't counted, often outweigh it.", "The isomer shift is against a source in Pt, from the density at the nucleus by a straight line that is fitted to the measured shifts of 12 sites. It misses those by nearly a fifth of their range, so the shift isn't given as a value."]}, "run_times": {"this_property": ["r²SCAN single point with electric field gradients (10 atoms, 1,960 k-points): 2.5 min on 4 vCPUs (Intel Xeon).", "r²SCAN single point with electric field gradients on a coarser k-mesh as a check (10 atoms, 968 k-points): 87 s on 4 vCPUs (Intel Xeon).", "r²SCAN single point (10 atoms, 384 k-points): 39 s on 4 vCPUs (AMD EPYC).", "Together these used 18 vCPU-minutes."]}}